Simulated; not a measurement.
{"formula": "Sr2FeIr", "space_group": "R3m", "property": "one free layer's structure and bands, and the energy to peel it off the crystal", "method": {"name": "r²SCAN+rVV10", "program": "dft", "known_error": "Layers with moments or a Hubbard U are all but untested against measurement, and in our tests of r²SCAN+rVV10 on others its exfoliation energies lay within the wide scatter of measurements for three crystals and 35% under the one measurement for a fourth, and of gapless layers only graphene has been compared, whose work function it put 0.3 eV too low."}, "notes": ["The layer's values leave out spin–orbit coupling.", "The free layer keeps the order of spins that it has within the crystal, and no other was tried.", "r²SCAN can give a metal moments that the real one lacks, so the layer's may be false, and so may the bands that it has with them.", "The crystal's spins or orbitals distort it. The bulk structure given here averages that out, but the layer keeps it, and its strain and contacts are counted from the distorted crystal.", "The layer was relaxed with about 14 Å of vacuum between its images, keeping its symmetry, and wasn't tested for distortions or unstable vibrations. Its cell is converged to about 0.3% by its stress, with any steps made between relaxations in fixed cells.", "The space group and the ground state are the bulk crystal's, as are the sizes of the errors in the later notes, though their warnings about the method hold for the layer too.", "The remaining notes are on the crystal's structure and ground state.", "r²SCAN puts the magnetic metals Cr, Fe and Co too low in energy beside many of their compounds, so one that has been made can seem unstable, most of all where that element is among its competing phases.", "r²SCAN+rVV10 can give a metal moments that are too large, or that the real one lacks, and can choose the wrong order."], "caution": "Some of these results are doubtful; see the notes after them.", "values": {"exfoliation_energy_meV_per_Å2": 43.0, "exfoliation_energy_meV_per_atom": 164, "layer_band_gap_eV": 0.0, "layer_states_at_fermi_level_per_eV_per_atom": 0.72, "layer_work_function_eV": 2.96, "layer_magnetic_order": "antiferromagnetic", "layer_thickness_between_outermost_nuclei_Å": 4.05, "layer_strain_when_freed_percent": {"least": 0.6, "greatest": 1.9}, "layer_spacing_in_the_crystal_Å": 8.2, "shortest_contact_between_layers_Å": 4.59}, "structure": {"free_layer": {"layer_group_in_its_standard_setting": "pb2_1m", "cell": {"a": 7.309, "b": 8.53, "gamma": 90.0}, "columns": ["element", "x", "y", "height_Å", "moment_within_its_sphere_μB"], "atoms": [["Sr", 0.0856, 0.3745, -2.024, 0.02], ["Sr", 0.0856, 0.8744, -2.024, -0.02], ["Sr", 0.5856, 0.1255, -2.024, 0.02], ["Sr", 0.5856, 0.6256, -2.024, -0.02], ["Sr", 0.0856, 0.3745, 2.024, 0.02], ["Sr", 0.0856, 0.8744, 2.024, -0.02], ["Sr", 0.5856, 0.1255, 2.024, 0.02], ["Sr", 0.5856, 0.6256, 2.024, -0.02], ["Fe", 0.2535, 0.1266, 0.0, -2.88], ["Fe", 0.2535, 0.6266, 0.0, 2.88], ["Fe", 0.7534, 0.3734, 0.0, -2.88], ["Fe", 0.7534, 0.8734, 0.0, 2.88], ["Ir", 0.4161, 0.3794, 0.0, -0.1], ["Ir", 0.4161, 0.8794, 0.0, 0.1], ["Ir", 0.9161, 0.1206, 0.0, -0.1], ["Ir", 0.9161, 0.6206, 0.0, 0.1]], "relaxed_in": "r²SCAN+rVV10"}, "bulk_crystal": {"cell": {"a": 4.193, "c": 24.615}, "sites": [["Sr", "3a", 0, 0, 0], ["Sr", "3a", 0, 0, 0.1714], ["Fe", "3a", 0, 0, 0.4186], ["Ir", "3a", 0, 0, 0.7528]], "relaxed_in": "r²SCAN+rVV10", "starting_structure": "a calculated one from the Alexandria database"}}, "ground_state": {"method": "r²SCAN+rVV10", "program": "dft", "energy_above_hull_meV_per_atom": 67, "magnetic_order": "antiferromagnetic"}, "notes_on_the_results": {"notes": ["Those differ slightly, which adds to the error of any difference between the runs, and can by itself fail a check.", "The cell given is the layer's magnetic one, with 2 times the area of its chemical cell.", "The shortest contact between the crystal's layers is Sr–Sr, which may be partly a chemical bond, unlike those in the van der Waals crystals of our tests.", "The remaining notes are on the crystal's structure and ground state.", "A non-collinear magnetic order, of which none was calculated, is likely to be lower.", "In its magnetic order, a distortion strains the crystal by up to 2.9% and shifts atoms by up to 0.10 Å, which is averaged out in the structure that is given."]}, "run_times": {"this_property": ["r²SCAN+rVV10 single point, 5 runs (16 atoms, 448 k-points, spin-polarised): 3.4 to 5.5 min each on 16 vCPUs, summing to 23 min.", "r²SCAN+rVV10 single point, 2 runs (16 atoms, 56 k-points, spin-polarised, cell with vacuum): 3.5 to 5.6 min each on 16 vCPUs.", "r²SCAN+rVV10 relaxation in a fixed cell, 4 runs (16 atoms, 56 k-points, spin-polarised, cell with vacuum): from 6.2 min (3 steps) to 10 min (4 steps) on 16 vCPUs (AMD EPYC), summing to 32 min.", "r²SCAN+rVV10 single point with band energies (16 atoms, 56 k-points, bands at 66 k-points, spin-polarised, cell with vacuum): 5.2 min on 16 vCPUs (AMD EPYC).", "Together these used 18 vCPU-hours."]}}